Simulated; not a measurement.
{"formula": "Ba2BiTaS6", "space_group": "C2/m", "property": "infrared spectrum", "method": {"name": "r²SCAN+rVV10, from the harmonic vibrations at Γ and the Born charges, with the response to a field in r²SCAN", "program": "dft", "known_error": "In our tests of r²SCAN on 200 measured infrared and Raman lines of 41 crystals, half of the frequencies were within 1.6% and nine in ten within 7%, soft ones worst, but no intensity was compared with a measurement."}, "notes": ["By symmetry, the optical modes are 7Ag + 5Bg, seen in Raman spectra alone; and 6Au + 9Bu, seen in infrared spectra alone.", "Only a few kinds of bond are examined in naming a mode's motion, so it may also stretch others.", "The lines are at their harmonic, transverse frequencies, and a negative one is imaginary. Stability away from Γ wasn't calculated. Intensities are areas, averaged over directions and for a mole of the formula as it's written. A relative one has the largest as 100, and is null where symmetry forbids the line. Brackets give the direction of the field that is absorbed. Only the main shares of the kinetic energy are given.", "The values leave out spin–orbit coupling.", "The remaining notes are on the crystal's structure and ground state.", "Without spin–orbit coupling, the gap in r²SCAN+rVV10 of a compound of Pb, Bi or Po can be far wider than the real one, as it is in PbTe and Bi₂Te₃.", "With spin–orbit coupling a gap in r²SCAN+rVV10 is usually too narrow, so it needn't be nearer the real one than the gap without."], "caution": "Some of these results are doubtful; see the notes after them.", "values": {"infrared_active_lines": 15, "strongest_line_cm-1": null, "as_calculated_for_the_unstable_structure": {"strongest_line_cm-1": null, "its_intensity_km_per_mol": null, "total_intensity_km_per_mol": 15068, "highest_polar_longitudinal_frequency_cm-1": 363, "lines": [{"frequency_cm-1": -63, "symmetry": "Au (∥ b)", "relative_intensity": 100, "raman_active": false, "kinetic_energy": "S 68%, Bi 21%"}, {"frequency_cm-1": -57, "symmetry": "Bu (⊥ b)", "relative_intensity": 94, "raman_active": false, "kinetic_energy": "S 36%, Bi 34%, Ta 21%"}, {"frequency_cm-1": -48, "symmetry": "Bu (⊥ b)", "relative_intensity": 64, "raman_active": false, "kinetic_energy": "Bi 37%, S 22%, Ta 22%"}, {"frequency_cm-1": 36, "symmetry": "Bg", "relative_intensity": null, "raman_active": true, "kinetic_energy": "S 62%, Ba 38%", "motion": "turns TaS₆ groups"}, {"frequency_cm-1": 46, "symmetry": "Au (∥ b)", "relative_intensity": 0, "raman_active": false, "kinetic_energy": "Ba 49%, S 28%"}, {"frequency_cm-1": 69, "symmetry": "Ag", "relative_intensity": null, "raman_active": true, "kinetic_energy": "Ba 98%"}, {"frequency_cm-1": 75, "symmetry": "Bg", "relative_intensity": null, "raman_active": true, "kinetic_energy": "S 73%, Ba 27%", "motion": "turns TaS₆ groups"}, {"frequency_cm-1": 84, "symmetry": "Bg", "relative_intensity": null, "raman_active": true, "kinetic_energy": "S 66%, Ba 34%", "motion": "turns TaS₆ groups"}, {"frequency_cm-1": 86, "symmetry": "Ag", "relative_intensity": null, "raman_active": true, "kinetic_energy": "Ba 97%"}, {"frequency_cm-1": 88, "symmetry": "Bu (⊥ b)", "relative_intensity": 41, "raman_active": false, "kinetic_energy": "Ba 59%, S 33%"}, {"frequency_cm-1": 115, "symmetry": "Au (∥ b)", "relative_intensity": 27, "raman_active": false, "kinetic_energy": "S 83%", "motion": "bends TaS₆ groups"}, {"frequency_cm-1": 120, "symmetry": "Bu (⊥ b)", "relative_intensity": 40, "raman_active": false, "kinetic_energy": "Ba 41%, S 27%, Ta 20%"}, {"frequency_cm-1": 127, "symmetry": "Au (∥ b)", "relative_intensity": 6, "raman_active": false, "kinetic_energy": "S 56%, Ta 21%"}, {"frequency_cm-1": 143, "symmetry": "Bu (⊥ b)", "relative_intensity": 32, "raman_active": false, "kinetic_energy": "Ta 38%, S 33%, Bi 28%"}, {"frequency_cm-1": 143, "symmetry": "Au (∥ b)", "relative_intensity": 7, "raman_active": false, "kinetic_energy": "S 43%, Ta 29%, Bi 26%"}, {"frequency_cm-1": 146, "symmetry": "Ag", "relative_intensity": null, "raman_active": true, "kinetic_energy": "S 99%", "motion": "turns TaS₆ groups"}, {"frequency_cm-1": 149, "symmetry": "Bu (⊥ b)", "relative_intensity": 22, "raman_active": false, "kinetic_energy": "Ta 41%, Bi 33%, S 22%"}, {"frequency_cm-1": 181, "symmetry": "Bu (⊥ b)", "relative_intensity": 24, "raman_active": false, "kinetic_energy": "S 84%", "motion": "bends TaS₆ groups"}, {"frequency_cm-1": 189, "symmetry": "Bg", "relative_intensity": null, "raman_active": true, "kinetic_energy": "S 99%", "motion": "bends TaS₆ groups"}, {"frequency_cm-1": 210, "symmetry": "Ag", "relative_intensity": null, "raman_active": true, "kinetic_energy": "S 99%", "motion": "bends TaS₆ groups"}, {"frequency_cm-1": 227, "symmetry": "Ag", "relative_intensity": null, "raman_active": true, "kinetic_energy": "S 97%", "motion": "bends TaS₆ groups"}, {"frequency_cm-1": 236, "symmetry": "Au (∥ b)", "relative_intensity": 73, "raman_active": false, "kinetic_energy": "S 100%", "motion": "stretches Ta–S antisymmetrically"}, {"frequency_cm-1": 250, "symmetry": "Bu (⊥ b)", "relative_intensity": 60, "raman_active": false, "kinetic_energy": "S 100%"}, {"frequency_cm-1": 277, "symmetry": "Bu (⊥ b)", "relative_intensity": 52, "raman_active": false, "kinetic_energy": "S 99%", "motion": "stretches Bi–S"}, {"frequency_cm-1": 296, "symmetry": "Bg", "relative_intensity": null, "raman_active": true, "kinetic_energy": "S 100%", "motion": "stretches Ta–S antisymmetrically"}, {"frequency_cm-1": 305, "symmetry": "Ag", "relative_intensity": null, "raman_active": true, "kinetic_energy": "S 100%", "motion": "stretches Ta–S antisymmetrically"}, {"frequency_cm-1": 415, "symmetry": "Ag", "relative_intensity": null, "raman_active": true, "kinetic_energy": "S 100%", "motion": "stretches Ta–S symmetrically"}]}}, "structure": {"cell": {"a": 12.243, "b": 7.054, "c": 7.321, "beta": 125.02}, "sites": [["Ba", "4i", 0.2472, 0, 0.7376], ["Bi", "2a", 0, 0, 0], ["Ta", "2d", 0, 0.5, 0.5], ["S", "4i", 0.2672, 0, 0.1805], ["S", "8j", 0.0498, 0.2592, 0.3184]], "relaxed_in": "r²SCAN+rVV10", "starting_structure": "a calculated one from the Open Quantum Materials Database"}, "ground_state": {"method": "r²SCAN+rVV10", "program": "dft", "energy_above_hull_meV_per_atom": 82, "magnetic_order": "none"}, "notes_on_the_results": {"notes": ["The mode at 63i cm⁻¹ would give the strongest line if its frequency were real. The second strongest line, at 57i cm⁻¹, is 94% as strong as the strongest, so a small error could make them change places. No line or strength counts as a value, since the structure is unstable.", "The Born charges, as means over directions and each element's atoms, are 2.69 for Ba, 7.31 for Bi, 10.69 for Ta and −3.90 for S. A line's dipole needn't follow from the mean Born charges, since their principal values run from −7.80 to −1.93 for S.", "An imaginary frequency means that in r²SCAN+rVV10 the crystal would distort along that vibration. Moving the atoms along the vibration at 63i cm⁻¹ would lower the space group to C2."]}, "run_times": {"this_property": ["r²SCAN+rVV10 finite-difference Γ-point phonons with their ground state (10 atoms, 108 k-points): 1.7 min on 16 vCPUs (Intel Xeon).", "r²SCAN DFPT permittivity and Born charges with their ground state (10 atoms, 108 k-points, 7×7×7 k-mesh for the density and further k-points of its own for the field's response): 3.8 min on 16 vCPUs (Intel Xeon).", "Together these used 89 vCPU-minutes."]}}